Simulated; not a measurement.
{"formula": "Er(OH)3", "space_group": "P6_3/m", "property": "dielectric response", "method": {"name": "r²SCAN perturbation theory, at 0 K", "program": "our DFT code", "known_error": "In our tests against measurements, in r²SCAN, electronic permittivities of main-group and closed-shell compounds were typically 4% too high (65 crystals); in oxides with 4f in the core, three electronic ones were within 7%, but no tested crystal was molecular or hydrogen-bonded."}, "notes": ["Harmonic stretches of bonds to H lie several per cent above the real ones.", "The indices and the reflectance, at normal incidence, hold well below the gap and above the vibrations, and the polarisability is by Clausius and Mossotti's relation. A single permittivity is a mean over directions, and the single index and the reflectance follow from the mean electronic permittivity. The principal indices are listed lowest first, and the birefringence is their spread.", "Tensors have x along a and y in the plane of a and b, and a Born tensor is that of the atom at its site's listed position, with a row for each direction of the field.", "The listed frequencies are harmonic, at Γ and transverse, with each degenerate set given once. Stability away from Γ wasn't calculated.", "The remaining notes are on the crystal's structure and ground state.", "Er is calculated as trivalent, with its 4f electrons held in the core, so their moment and levels are left out. Its PAW file is pslibrary's, regenerated with an added f projector that was set by agreement with VASP.", "The gap in r²SCAN is usually too narrow, but the 4f levels that are left out, above all Pr's and Tb's, can really lie inside a wide gap, and make the real one narrower still."], "caution": "Some of these results are doubtful; see the notes after them.", "structure": {"cell": {"a": 6.216, "c": 3.474}, "sites": [["Er", "2c", "1/3", "2/3", 0.25], ["O", "6h", 0.3968, 0.0848, 0.25], ["H", "6h", 0.277, 0.1397, 0.25]], "relaxed_in": "r²SCAN", "starting_structure": "a measured one from the Crystallography Open Database"}, "values": {"static_permittivity": null, "electronic_permittivity": 3.14, "ionic_permittivity": null, "refractive_index": 1.77, "principal_refractive_indices": [1.754, 1.754, 1.808], "birefringence": 0.054, "reflectance_below_the_gap": 0.078, "electronic_polarisability_Å3_per_formula_unit": 5.78, "static_permittivity_tensor": null, "electronic_permittivity_tensor": [[3.08, 0, 0], [0, 3.08, 0], [0, 0, 3.27]], "born_charges_e": [{"site": "Er", "mean": 3.57, "tensor": [[3.42, 0, 0], [0, 3.42, 0], [0, 0, 3.86]]}, {"site": "O", "mean": -1.57, "tensor": [[-1.11, -0.08, 0], [-0.06, -1.82, 0], [0, 0, -1.77]]}, {"site": "H", "mean": 0.38, "tensor": [[0.21, -0.04, 0], [-0.07, 0.44, 0], [0, 0, 0.48]]}], "infrared_active_frequencies_cm-1": [154, 272, 302, 370, 732, 3798], "permittivity_that_each_adds": null, "other_optical_frequencies_cm-1": [115, 133, 212, 249, 297, 302, 328, 358, 412, 433, 487, 488, 649, 716, 757, 762, 795, 3787, 3798, 3799], "highest_polar_longitudinal_frequency_cm-1": 3804}, "ground_state": {"method": "r²SCAN", "program": "our DFT code", "energy_above_hull_meV_per_atom": 0, "magnetic_order_without_4f_moments": "none"}, "notes_on_the_results": {"notes": ["The static permittivity is too unsure to count as a result. It rests on a polar vibration so soft, at 154 cm⁻¹, that a small error in the forces would change it by more than a fifth. As calculated, the static permittivity would be 7.36 in the plane of a and b and 51.9 along c, with a mean of 22.2. The polar vibrations' mean frequency, weighted by what each adds and taken over inverse squares, is only roughly 163 cm⁻¹.", "The lowest optical vibration's kinetic energy is 98% Er, and the highest one's 94% H.", "The structure's symmetry forbids piezoelectricity.", "The remaining notes are on the crystal's structure and ground state.", "Learned potentials relaxed some other structures of this formula and put them higher, and DFT didn't calculate them, so one may still be lower."]}, "run_times": {"this_property": ["Our DFT code, r²SCAN DFPT Γ-point phonons, permittivity and Born charges with their ground state (14 atoms, 112 k-points): 75 s on 16 vCPUs (AMD EPYC)."]}}